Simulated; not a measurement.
{"formula": "TlFeF3", "space_group": "Cmmm", "property": "refractive index and optical absorption", "method": {"name": "r²SCAN+U by independent particles, moved to HSE06's gap, without excitons, local fields, phonons or spin–orbit coupling", "program": "dft", "known_error": "We have no test on magnets, and in our tests on 54 other crystals with direct gaps over 1.2 eV, it missed the refractive index measured below the gap by 3% on average."}, "notes": ["In a magnet one shift for all transitions is crude, and those within an ion's own shell, which colour many such crystals, are missing. If p, d or f levels of Tl form a band edge, spin–orbit coupling mixes them, which can brighten a weak or forbidden transition, though not one that parity forbids, and can shrink the spread between polarisations.", "Spin–orbit coupling, which is left out, narrows the band gap by an estimated 0.18 eV, and may move the onsets by as much.", "The onsets share the error of HSE06's gap. In our tests on 44 magnetic insulators of 3d metals, HSE06 missed the measured gap, mostly an edge of absorption, by 0.7 eV on average, and was usually too wide.", "The remaining notes are on the crystal's structure and ground state.", "In our tests on five chlorides and bromides, the gap in r²SCAN with a U was up to 1.5 eV too narrow. We have tested no fluoride, whose gap may be several eV too narrow.", "With spin–orbit coupling a gap in r²SCAN+U is usually too narrow, so it needn't be nearer the real one than the gap without.", "r²SCAN+U can choose the wrong magnetic order, or give one to a crystal that really has none.", "With a U, an order of the d orbitals can distort a crystal far more than it really does."], "structure": {"cell": {"a": 5.764, "b": 5.97, "c": 4.247}, "sites": [["Tl", "2a", 0, 0, 0], ["Fe", "2c", 0.5, 0, 0.5], ["F", "2b", 0.5, 0, 0], ["F", "4f", 0.25, 0.25, 0.5]], "relaxed_in": "r²SCAN+U (U = 2.5 eV on Fe)", "starting_structure": "a calculated one from the Materials Cloud three-dimensional crystals database, as copied in the data set Massive Atomic Diversity"}, "values": {"refractive_index_at_long_wavelengths": 1.82, "electronic_permittivity": 3.32, "refractive_index_at_589_nm": 1.86, "refractive_index_at_589_nm_by_polarisation": {"along a": 1.87, "along b": 1.86, "along c": 1.85}, "birefringence_at_long_wavelengths": 0.014, "birefringence_at_589_nm": 0.015, "abbe_number": 32, "onset_of_direct_absorption_at_1_per_μm_eV": 5.02, "onset_above_band_gap_eV": 1.97, "onset_of_direct_absorption_at_10_per_μm_eV": 5.3, "direct_absorption_at_589_nm_per_μm": 0, "efficiency_of_an_ideal_solar_cell_0.5_μm_thick_by_direct_absorption_percent": 0.1}, "ground_state": {"method": "r²SCAN+U", "program": "dft", "energy_above_hull_meV_per_atom": 0, "magnetic_order": "antiferromagnetic"}, "notes_on_the_results": {"notes": ["Every transition is moved up by 0.53 eV, which makes the least direct gap 3.07 eV, as in HSE06. That is also its band gap, to within 0.02 eV.", "The transition across r²SCAN+U's least direct gap is forbidden or nearly so: its Kane energy 2|p|²/m is under 0.01 eV. The first transition at that point whose mean Kane energy is 1 eV or more lies 1.97 eV higher.", "Direct absorption that is under 1 per μm, but can still matter in a thick piece, begins at the least direct gap of 3.07 eV.", "Some polarisation reaches 1 per μm at 5.02 eV, and at 5.23 eV all of them do, a spread of 0.21 eV. By axis, it is first reached at 5.02 eV along a, 5.02 eV along b and 5.23 eV along c.", "Up to 10 eV, the mean ε₂, smoothed, has peaks of 4.2 at 7.1 eV, 4.2 at 8.2 eV and 5.5 at 8.9 eV.", "Sunlight (AM1.5G) offers 1.6 mA/cm² above the band gap of 3.05 eV, of which a film 500 nm thick on a mirror, with no reflection at its front, absorbs 0.0. With only the radiative loss of a perfect absorber with that gap, a film's efficiency would be 0.1%.", "The remaining notes are on the crystal's structure and ground state.", "The crystal's relaxation began in space group Pm-3m with 5 atoms in the primitive cell, and didn't keep that symmetry."]}, "run_times": {"this_property": ["HSE06 single point with band energies (10 atoms, 48 k-points, bands at 3 k-points, spin-polarised): 22 s on 16 vCPUs (AMD EPYC).", "r²SCAN+U single point with independent-particle optics, 2 runs (10 atoms, 300 k-points, spin-polarised): 53 s (1 k-point for the optics, 27 empty bands) and 11 min (42 empty bands) on 4 vCPUs (AMD EPYC).", "Together these used 53 vCPU-minutes."]}}